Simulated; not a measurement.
{"material": "amorphous Hf₅₈La₂₁Ti₂₁ oxide", "nominal_atomic_percent": {"Hf": 20.03, "La": 7.25, "O": 65.46, "Ti": 7.25}, "how_its_cells_were_made": "The learned potential PET-MAD-S 1.6 cooled 6 melts of about 100 atoms (starting temperature 4100 to 4400 K) at 91 to 97 K/ps, with its pressure corrected to DFT's, to 45% of their starting temperature, and then to 300 K in a few ps. VASP, in r²SCAN+rVV10 without spin, then relaxed each glass's atoms and volume at 0 K. Springs kept the hot anions from pairing. So fast a quench leaves more disorder than a real glass has, and the composition may really crystallise or unmix.", "cells": 6, "density": {"method": "The volume that VASP's r²SCAN+rVV10 gave after the learned potential's quench.", "known_error": "It was 4% from the measured density (root mean square) in 45 oxide glasses and dense films.", "g_per_cm3": 7.62}, "thermal_conductivity": {"method": "Calculated by the harmonic theory of Allen and Feldman, in r²SCAN+rVV10 without spin, by our plane-wave PAW DFT code. That relaxed each cell's atoms again at its volume, to 0.003 eV/Å, and found its force constants by perturbation theory, at 500 eV and Γ. They were interpolated to 4×4×4 wavevectors, with the long-ranged forces of the Born charges. A mode's diffusivity sums its couplings to the others by the heat flux, and we gave that sum's delta function a Gaussian's standard deviation of 1.1 meV, which is four spacings of the lower half of the modes. The modes have Bose–Einstein statistics, and the structure is frozen at every temperature. Anharmonicity, the long free paths of sound waves, any electrons' heat and a film's interfaces are left out.", "known_error": "It usually reads low, and it failed its check on films. For about 55 bulk oxide glasses at room temperature, it gave a median 0.8 of the measured value, and 0.65 to 1.1 for eight in ten. About a quarter of those were measured as diffusivities, which we multiplied by our own heat capacities. For 19 oxide and nitride films the median was 0.8 too, but that range was 0.5 to 1.6, and it predicted the changes between one laboratory's films no better than assuming none. In–Zn and In–Ga–Zn oxides read 0.45 to 0.75, and no oxide of Hf or Zr could be checked. Other temperatures are nearly unchecked, and the cold values can be much lower still, as Si₃N₄'s was at 100 K.", "numerical_tests": "In tests on three to fourteen oxide cells each, other k-points, a higher cutoff or HSE06 moved the value at 300 K by under 2%. Twice the atoms moved Al₂O₃'s by 2%, and SiO₂'s by −1 ± 8%. VASP's force constants, with our own sum, agreed within 3% in two cells.", "cautions": ["Some of these results are doubtful; see the notes after them."], "at_300_k_w_per_m_k": 0.806, "its_standard_error_over_the_cells": 0.01, "by_cell_at_300_k_w_per_m_k": {"1": 0.808, "2": 0.792, "3": 0.837, "4": 0.763, "5": 0.851, "6": 0.787}, "thermal_diffusivity_at_300_k_mm2_per_s": 0.331, "by_temperature_w_per_m_k": {"100 K": 0.4, "150 K": 0.55, "200 K": 0.664, "250 K": 0.747, "300 K": 0.806, "400 K": 0.881, "500 K": 0.922, "600 K": 0.947}, "notes_on_the_results": {"cautions": ["In cell 5, some interpolated modes away from Γ are imaginary, and are left out.", "In cell 5, halving or doubling the Gaussian changes the value at 100 K by 15%."]}}, "minimum_thermal_conductivity": {"method": "Cahill and Pohl's formula, for comparison, with the speeds of sound from Voigt's averages of VASP's r²SCAN+rVV10 elastic constants. For those a learned potential proposed how the ions follow a strain.", "known_error": "For about 75 oxides and nitrides, the value at 300 K was a median 1.0 times the measured one, and 0.7 to 1.6 for eight in ten. Such cells' Young's moduli average about a fifth under the measured ones, so the speeds are probably a tenth low.", "longitudinal_and_transverse_speeds_km_per_s": [4.74, 2.36], "at_300_k_w_per_m_k": 0.86, "at_high_temperature_w_per_m_k": 0.95}, "thermodynamics": {"method": "Our harmonic sums over the same r²SCAN+rVV10 modes of our DFT code, at constant volume.", "known_error": "They weren't checked against measurements. They leave out anharmonicity, expansion, the glass transition and the configurational entropy.", "heat_capacity_j_per_g_k": {"100 K": 0.137, "150 K": 0.203, "200 K": 0.254, "250 K": 0.292, "300 K": 0.32, "400 K": 0.354, "500 K": 0.374, "600 K": 0.386}, "vibrational_entropy_at_300_k_j_per_k_and_mole_of_atoms": 20.9, "zero_point_energy_mev_per_atom": 65.8}, "vibrations": {"method": "Our sums over the same harmonic r²SCAN+rVV10 modes and Allen–Feldman diffusivities of our DFT code, with the cells pooled. A participation ratio is 1 where all atoms share a mode's energy equally.", "known_error": "They weren't checked against measurements. In four cells of various glasses, VASP's wavenumbers agreed within about 5 cm⁻¹ (root mean square). So small a cell describes the lowest band poorly, and overstates a localised mode's participation ratio.", "columns": ["per cent of the modes", "their mean diffusivity in mm²/s", "per cent of the conductivity at 300 K", "their mean participation ratio at Γ", "per cent of the infrared intensity at Γ, by the Born charges of every cell"], "by_wavenumber_per_cm": {"0 to 50": [2.1, 0.808, 6.7, 0.2, 0.2], "50 to 100": [8.7, 0.46, 15.6, 0.22, 1.0], "100 to 150": [10.4, 0.374, 14.8, 0.27, 2.2], "150 to 200": [8.9, 0.31, 10.3, 0.34, 4.4], "200 to 250": [7.9, 0.252, 7.2, 0.38, 6.6], "250 to 300": [7.5, 0.261, 6.7, 0.38, 11.3], "300 to 350": [7.2, 0.285, 6.6, 0.36, 11.9], "350 to 400": [7.5, 0.302, 6.8, 0.35, 13.2], "400 to 450": [7.1, 0.309, 6.2, 0.34, 10.9], "450 to 500": [6.7, 0.308, 5.4, 0.32, 10.6], "500 to 550": [6.1, 0.293, 4.3, 0.3, 7.9], "550 to 600": [5.3, 0.292, 3.4, 0.28, 6.9], "600 to 650": [4.0, 0.284, 2.2, 0.27, 4.9], "650 to 700": [2.7, 0.315, 1.5, 0.27, 2.1], "700 to 750": [3.3, 0.264, 1.4, 0.24, 2.3], "750 to 800": [2.4, 0.185, 0.6, 0.17, 1.6], "800 to 850": [1.7, 0.158, 0.3, 0.09, 1.9], "850 to 900": [0.3, 0.107, 0.0, 0.05, 0.2], "900 to 950": [0.1, 0.021, 0.0, 0.03, 0.1]}}, "dielectric_response": {"method": "Perturbation theory in r²SCAN+rVV10 by our DFT code, on a shifted 2×2×2 mesh, with the ions' part from the harmonic modes at Γ. One soft mode can dominate that part in a cell, so these are medians over every cell.", "known_error": "These weren't themselves checked against measurements. In 356 oxide cells both constants were a median 2% above those of a method in VASP, whose static constant erred by about 25% against measured oxides. That one was 1.6 to 1.8 times too high for five of nine films with much La or Zr, and only 0.4 to 0.6 of the four highest measured constants, those of Nb₂O₅, SrTa₂O₆, LaLuO₃ and a bismuth borate.", "electronic_dielectric_constant": 4.43, "static_dielectric_constant": 22.8, "mean_born_charges_e": {"Hf": 5.01, "La": 4.33, "O": -2.54, "Ti": 4.67}}, "run_times": ["r²SCAN+rVV10 relaxation, perturbation theory with a field and Allen–Feldman sums in our DFT code, 6 runs (96 to 101 atoms): 644 to 918 s each on 16 vCPUs (AMD EPYC)."]}